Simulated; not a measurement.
{"formula": "K2Pb2Ti2O7", "space_group": "P-3", "property": "relaxed structure and formation energy", "method": {"name": "r²SCAN", "program": "dft", "known_error": "On oxides and halides in our tests, it missed measured formation enthalpies by 0.07 eV per atom and volumes by 1% on average. Its competing phases and elements may have used any of our builds. Put on one zero, their energies agreed within 0.13 meV per atom in nine of ten, but about one magnetic run in fifty ended in another state."}, "notes": ["A learned potential took the relaxation's first steps, and DFT finished it. No distortion of lower symmetry was looked for, except any that an order of spins or orbitals brings, so the crystal may be unstable against one.", "The values with spin–orbit coupling rest on a further run, with no atom moved. All the others leave it out. In our tests on four compounds of Pb, formation energies lay 0.12 eV per atom below measured enthalpies on average without the coupling, and 0.03 below with it.", "The hull is built from a list of measured and predicted phases of these elements, in the same method. Most of those were relaxed by a learned potential and then loosely by DFT, which in a few left the potential's cell as it was.", "In our tests the cohesive energies of 22 transition metals missed by 0.4 eV per atom on average, and a compound carries its elements' errors in proportion.", "Without spin–orbit coupling, which lowers free atoms of Tl, Pb, Bi and Po, the cohesive energy is too high.", "A label such as O1 counts that element's sites, in the structure's order.", "The formation energy is relative to bcc K, fcc Pb, ω-Ti (lower in r²SCAN than its usual form) and O₂ molecules.", "Our list of phases has no other structure of this formula, so none was compared.", "In a wide-gap oxide of Ti, V, Nb, Ta, Mo or W, the gap in r²SCAN is typically 0 to 15% below the measured edge of absorption, by our tests.", "With spin–orbit coupling a gap in r²SCAN is usually too narrow, so it needn't be nearer the real one than the gap without."], "values": {"formation_energy_eV_per_atom": -2.404, "energy_above_hull_meV_per_atom": 0, "cohesive_energy_eV_per_atom": 5.22, "band_gap_eV": 3.55, "gap_is_direct": false, "least_direct_gap_eV": 3.78, "density_g_per_cm3": 4.75, "volume_Å3_per_atom": 18.82, "magnetic_order": "none", "formation_energy_with_spin_orbit_eV_per_atom": -2.37, "band_gap_with_spin_orbit_eV": 3.44, "least_direct_gap_with_spin_orbit_eV": 3.46, "dimensions_of_bonding": 3, "is_polar": false, "nearest_neighbours_Å": {"Ti–O": 1.81, "Pb–O": 2.2, "K–O": 2.83}, "neighbours": {"K": "9 O (3 at 2.83, 3 at 2.84 and 3 at 3.45 Å)", "Pb": "3 O at 2.20 Å [PbO₃ trigonal pyramid]", "Ti": "4 O (3 at 1.81 and 1 at 1.85 Å) [TiO₄ tetrahedron]", "O1": "2 Ti at 1.85 Å (180° apart)", "O2": "1 Ti at 1.81 Å, 1 Pb at 2.20 Å (Ti–O–Pb 122°) and 3 K (1 at 2.83, 1 at 2.84 and 1 at 3.45 Å)"}, "shortest_distances_of_other_pairs_Å": {"Pb–Ti": 3.51, "K–Pb": 3.56, "K–K": 3.62, "Ti–Ti": 3.7, "K–Ti": 3.77}, "lowest_mixture_of_other_formulas": [{"formula": "K2Ti3O7", "space_group": "P2_1/m", "share_of_atoms": 0.462, "formation_energy_eV_per_atom": -3.044, "structure_is_by_analogy": true}, {"formula": "PbO", "space_group": "P4/nmm", "share_of_atoms": 0.308, "formation_energy_eV_per_atom": -1.248, "structure_is_from": "the Materials Project"}, {"formula": "K2TiO3", "space_group": "Cmcm", "share_of_atoms": 0.231, "formation_energy_eV_per_atom": -2.655, "structure_is_from": "the Materials Project"}], "energy_above_that_mixture_meV_per_atom": -3}, "structure": {"cell": {"a": 5.921, "c": 8.058}, "sites": [["K", "2d", "1/3", "2/3", 0.4255], ["Pb", "2d", "1/3", "2/3", 0.8675], ["Ti", "2c", 0, 0, 0.2293], ["O", "1a", 0, 0, 0], ["O", "6g", 0.1094, 0.33, 0.7029]], "relaxed_in": "r²SCAN", "before_relaxation": {"source": "a calculated one, made by putting other elements into a structure from the Materials Project or the Crystallography Open Database and relaxing it with the learned potential PET-OMat", "space_group": "P-3", "cell": {"a": 6.013, "c": 8.202}, "sites": [["K", "2d", "1/3", "2/3", 0.424], ["Pb", "2d", "1/3", "2/3", 0.8647], ["Ti", "2c", 0, 0, 0.2271], ["O", "1a", 0, 0, 0], ["O", "6g", 0.0998, 0.3261, 0.7051]]}}, "notes_on_the_results": {"notes": ["Through its 3 O, Pb shares corners with 3 Ti. Through its 4 O, Ti shares corners with 3 Pb and 1 Ti (Ti–O–Ti 180°). That count leaves out K.", "No moments survive from a start with parallel spins.", "The band gap is indirect, from Γ to a point near k = (0.67, −0.33, 0.07). The least direct gap lies at Γ. Here k is in the reciprocal axes of the conventional cell."]}, "run_times": {"relaxation_and_ground_state": ["The learned potential PET-MAD, first guess at the structure, which DFT may not use (13 atoms): 14 s on 4 vCPUs (AMD EPYC).", "r²SCAN single point, 3 runs (13 atoms): from 3 s (24 k-points) to 12 s (192 k-points) on 4 vCPUs, summing to 23 s.", "r²SCAN relaxation (13 atoms, 36 k-points, 6 steps): 13 s on 4 vCPUs (Intel Xeon Platinum 8488C).", "r²SCAN single point with band energies (13 atoms, 36 k-points, bands at 71 k-points): 8 s on 16 vCPUs (AMD EPYC).", "r²SCAN single point with band energies, 2 runs (13 atoms, 36 k-points): 8 s (bands at 42 k-points) and 12 s (bands at 45 k-points) on 4 vCPUs (Intel Xeon 6975P-C).", "r²SCAN+SOC single point with band energies, 2 runs (13 atoms, 24 k-points): 13 s (bands at 10 k-points) and 26 s (with a search for the band edges over many further k-points) on 4 vCPUs (Intel Xeon 6975P-C).", "Together these used 9.4 vCPU-minutes."]}}